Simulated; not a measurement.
{"property": "capture of carriers at a defect's level", "host": "hexagonal La₂O₃", "formula": "La2O3", "space_group": "P-3m1", "defect": "C on a site of O", "symbol": "C_O", "level": "(+6/+5)", "method": "Every value is calculated by DFT, and not measured, in our plane-wave PAW DFT code. Each is under its method's name: the screened hybrid HSE06; DD-r²SCAN, which is r²SCAN with a share of 1/ε∞ = 0.225 of unscreened exact exchange; the middle-range hybrid HISS; or plain r²SCAN, whose gap is too narrow. The cell has 120 sites, on r²SCAN's lattice, with one mean-value k-point and smooth cutoffs centred on 510 eV (HSE06 and HISS) and 540 eV (DD-r²SCAN and r²SCAN). Each charge's start came from a search of many sites, shapes and spins in r²SCAN and HSE06, on an earlier build. HSE06 relaxed those starts. To find two states that a downhill path joins, one charge's structure is then given the other charge and relaxed. Each method relaxed both states at those spins, and followed each along the line through the minima, with closed shells kept unpolarised. Lower electronic states were searched for at both minima's structures, and not at the other points. The points take a looser SCF tolerance than the default, which moved a test's energy by under 0.2 meV. Where the carrier leaves its orbital on the defect, the difference of the two curves is extended as a straight line. Levels have Kumagai and Oba's correction (Phys. Rev. B 89, 195205), and count from that method's own band edges. The ions beyond the cell are added, as a second vibration that a point charge displaces, to the relaxation energies, Huang–Rhys factors, light, barriers and cross-sections. Cross-sections follow Alkauskas, Yan and Van de Walle (Phys. Rev. B 90, 075202), on each method's anharmonic curves. All take HSE06's electron–phonon coupling with the bands within 26 meV of the edge, uncorrected for the cell's charge, and a point charge's Sommerfeld factor at HSE06's harmonic mean mass. That analysis is by our own code. There is no spin–orbit coupling, dispersion term, vibrational entropy or narrowing of the gap by vibrations.", "lab_check": {"result": "This kind missed most of the marks that were set before it was compared with measurements. Only its levels passed. The figures are HSE06's, mostly for Si, Ge and GaN, and no gate oxide or silicon nitride was checked.", "levels": "Passed in HSE06 and DD-r²SCAN, and missed in the other two. 55 of 57 were found, and missed by 0.13 eV on average (10% of the gap), and by up to 0.67. DD-r²SCAN's missed by 0.13, HISS's by 0.18 and r²SCAN's by 0.28. Differences within a host missed by 0.14 eV, which is 90% of their mean size, though those over 0.2 eV had the right sign in 93% of pairs. The only three in oxides (Ga₂O₃ and ZnO) were all about 0.4 eV too shallow (34 to 71% of their depth). HSE06's gaps of GaN and AlN are 8% too narrow, and the other hybrids' 5 to 16% too wide. Oxides' gaps may be further off.", "relaxation_energies": "Missed. 20 were too large by 0.17 eV on average (53% of the measured mean), as an offset and not a factor, and the other hybrids' were larger still. In GaN about 0.07 eV of that comes from how the measured ones are defined. Changes within a host were good to 28%, and those over 0.1 eV had the right sign in 96% of pairs. Ten phonon energies were 37% too low, largely as they leave out the ions beyond the cell.", "light": "Missed. All 16 energies were too low, by 0.45 eV on average (17%; DD-r²SCAN's missed by 12% and HISS's by 11%) and by up to 1.3 in ZnO, though changes over 0.2 eV within a host all had the right sign. Ten widths in GaN were within 11% on average, but their order was unreliable.", "cross_sections": "Missed badly. 30 of 44 got a value. The 16 that release under three times their relaxation energy were off by a median factor of 10, and by up to 10⁵. The other 14 were off by a median factor of about 6,000, and by up to 10¹⁰ or more, nearly all too low, as were all 7 at attractive centres.", "barriers": "Missed. The cross-sections' own had a value for only 11, which missed by 0.02 eV on average, or as much as their size. Of the 16 classical barriers on the curves, 8 were under 0.1 eV, and the rest were 0.12 to 2.3 eV. So a high barrier or a small cross-section here doesn't show that the real capture is slow."}, "known_error": "A random sample, of 69 levels of 25 defects, was repeated in HSE06 in a cell about twice as large, at one k-point. In gaps over 2 eV the levels moved by 0.3% of the gap on average, the relaxation energies by 1.5% of their mean and the barriers by 5% of theirs. In narrower gaps those were 1.3%, 7% and 27%, the last mostly in a few cases. Cross-sections typically moved under twofold, but at worst by over 10⁵ (in Ge). By the later, fuller set of those repeats, about one in nine distances between the minima, and one in seven Huang–Rhys factors, moved by 10% or more. Searching 26 crossings in all coordinates changed their barriers by about 20% of their mean, and lowered 5 by over 0.1 eV. In a small cell, VASP's HSE06 repeated 172 sums of the two relaxation energies to 0.3% of their mean in the wider gaps, and to 0.5% in the narrower. In one more it ended in another electronic state, and was 55% higher. A barrier that rests on an extended curve is rough. Searching 61 defects again, with three times the random moves, found a lower state at 7 of their 183 stable charges (4%).", "definitions": "Q is the mass-weighted distance along the straight line from the higher charge's minimum (x = 0) to the lower's (x = 1). A charge's relaxation energy is its energy at the other's structure above its own minimum. Its phonon energy is from the cell's curvature along Q about that minimum, and its Huang–Rhys factor counts the phonons in its relaxation. A barrier on the curves is the least classical energy at which the two states meet, with the carrier at its band's edge. Tunnelling or a crossing off the line can make a real activation energy far lower, and a repulsive centre's field adds to it. Marcus's is (released − λ)²/4λ, for the mean relaxation energy λ, where the two are within twofold. A capture is inverted if it releases more than the final charge's relaxation energy. Light's energies are vertical ones, between the level and that band's edge. They're given where they lie in the gap and both charges keep the carrier on the defect, and don't show that it glows. A width is at half height, for a Gaussian. It takes one vibration along the line for all those in the cell, and so is narrower than they would give wherever soft and stiff ones both take part. A cross-section is for direct capture by many phonons alone, into one final structure, and is the coefficient over √(3kT/m), with the density-of-states mass. It leaves out capture through excited or hydrogen-like states, other vibrations, Auger capture and light, so a real one can be far larger. The carrier is taken to be in its band, though many oxides trap holes by themselves. A host's atom between the sites, with an empty site beside it, has sometimes just swung aside by about 1 Å, with its bonds whole. A small v is a vacancy.", "notes_with_values_in_HSE06_unless_they_name_another_method": ["In this host HSE06 traps a hole with no defect, about 0.29 eV from its band's edge. So a defect binds one only by as much as its level is deeper than that.", "Some of these results are doubtful; see the notes after them."], "band_gap_eV": {"HSE06": 5.24, "DD-r²SCAN": 6.03, "HISS": 5.89, "r²SCAN": 4.23}, "level_above_valence_band_eV": {"HSE06": 3.45, "DD-r²SCAN": 3.46, "HISS": 3.62, "r²SCAN": 2.3}, "distance_between_the_minima_u½Å": {"HSE06": 7.18, "DD-r²SCAN": 6.72, "HISS": 6.94, "r²SCAN": 6.26}, "longest_move_of_an_atom_Å": {"HSE06": 0.74, "DD-r²SCAN": 0.71, "HISS": 0.72, "r²SCAN": 0.67}, "part_of_each_relaxation_energy_from_ions_beyond_the_cell_eV": 0.31, "states": [{"charge": 6, "net_spin_μB": 0, "structure_in_HSE06": "One O lies between the sites, with 1 C at 1.28 Å, 2 O at 2.22 Å and 3 La at 2.54 to 2.84 Å. One O lies between the sites, with 1 C at 1.28 Å, 2 O at 2.21 to 2.22 Å and 3 La at 2.54 to 2.79 Å. One C lies between the sites, with 3 O at 1.28 to 1.29 Å and 3 La at 2.78 to 2.94 Å. A 6-fold site of O is empty, 3.82 Å from the O, 3.80 Å from the O and 3.13 Å from the C. A 4-fold site of O is empty, 1.02 Å from the O, 3.12 Å from the O and 2.29 Å from the C. A 4-fold site of O is empty, 3.14 Å from the O, 1.04 Å from the O and 2.31 Å from the C. Of the host's other atoms, these have drawn together: O–La from 3.68 to 2.46 Å, O–La from 3.68 to 2.53 Å and La–O from 3.68 to 2.69 Å.", "relaxation_energy_eV": {"HSE06": 1.14, "DD-r²SCAN": 1.12, "HISS": 1.2, "r²SCAN": 0.98}, "phonon_energy_meV": {"HSE06": 17, "DD-r²SCAN": 17, "HISS": 18, "r²SCAN": 16}, "Huang_Rhys_factor": {"HSE06": 53.0, "DD-r²SCAN": 53.0, "HISS": 54.0, "r²SCAN": 47.0}}, {"charge": 5, "net_spin_μB": 1, "structure_in_HSE06": "One C lies between the sites, with 3 O at 1.28 Å and 3 La at 2.72 to 2.93 Å. A 6-fold site of O is empty, 3.25 Å from the C. Of the host's other atoms, these have drawn together: La–O from 3.68 to 2.66 Å. Of the host's other atoms, these have drawn apart: O–La from 2.37 to 3.33 Å, La–O from 2.37 to 3.37 Å and La–O from 2.45 to 3.77 Å.", "relaxation_energy_eV": {"HSE06": 1.16, "DD-r²SCAN": 1.23, "HISS": 1.24, "r²SCAN": 1.08}, "phonon_energy_meV": {"HSE06": 18, "DD-r²SCAN": 19, "HISS": 19, "r²SCAN": 18}, "Huang_Rhys_factor": {"HSE06": 52.0, "DD-r²SCAN": 54.0, "HISS": 54.0, "r²SCAN": 48.0}}], "electron_capture": {"reaction": "C_O(+6) + e⁻ → C_O(+5)", "centre": "attractive", "energy_released_eV": {"HSE06": 1.79, "DD-r²SCAN": 2.58, "HISS": 2.27, "r²SCAN": 1.93}, "barrier_rests_on_an_extended_curve_in": "HSE06, HISS and r²SCAN", "Marcus's_barrier_eV": {"HSE06": 0.09, "DD-r²SCAN": 0.41, "HISS": 0.23, "r²SCAN": 0.2}, "emitted_light_eV": {"HSE06": 0.63, "DD-r²SCAN": 1.34, "HISS": 1.03, "r²SCAN": 0.85}, "its_width_at_0_K_eV": {"HSE06": 0.38, "DD-r²SCAN": 0.39, "HISS": 0.39, "r²SCAN": 0.38}, "absorbed_light_that_frees_the_carrier_eV": {"HSE06": 2.93, "DD-r²SCAN": 3.7, "HISS": 3.47, "r²SCAN": 2.91}, "doubts_on_the_cross_section": "An attractive centre often captures much faster through its hydrogen-like states.", "direct_multiphonon_cross_section_at_300_K_cm²": {"HSE06": 2.5e-15, "DD-r²SCAN": 1.8e-20, "HISS": 8.7e-18, "r²SCAN": 1.1e-16}, "its_range_among_the_hybrids_in_decades": 5.1, "in_HSE06": {"coupling_eV_per_u½Å": 0.0053, "coupling_taken_at": "C_O(+5)", "Sommerfeld_factor_at_300_K": 38.0, "coefficient_at_300_K_cm³_per_s": 2.9e-08, "cross_section_cm²": {"150 K": 2e-15, "450 K": 3.6e-15}, "its_activation_energy_near_300_K_eV": 0.02}}, "hole_capture": {"reaction": "C_O(+5) + h⁺ → C_O(+6)", "centre": "repulsive", "energy_released_eV": {"HSE06": 3.45, "DD-r²SCAN": 3.46, "HISS": 3.62, "r²SCAN": 2.3}, "barrier_on_the_curves_eV": {"HSE06": "over 2.5", "DD-r²SCAN": "over 2.5", "HISS": "over 2.5"}, "Marcus's_barrier_eV": {"HSE06": 1.15, "DD-r²SCAN": 1.1, "HISS": 1.18, "r²SCAN": 0.39}, "emitted_light_eV": {"HSE06": 2.31, "DD-r²SCAN": 2.33, "HISS": 2.42, "r²SCAN": 1.32}, "its_width_at_0_K_eV": {"HSE06": 0.37, "DD-r²SCAN": 0.38, "HISS": 0.38, "r²SCAN": 0.37}, "absorbed_light_that_frees_the_carrier_eV": {"HSE06": 4.61, "DD-r²SCAN": 4.69, "HISS": 4.86, "r²SCAN": 3.38}, "doubts_on_the_cross_section": "In HSE06 the capture releases over three times its relaxation energy, where one vibration gives far too little, and other routes usually take over. A point charge overstates the repulsion of so heavy or weakly screened a carrier.", "direct_multiphonon_cross_section_at_300_K_cm²": {"HSE06": "under 1e-24", "DD-r²SCAN": "under 1e-24", "HISS": "under 1e-24", "r²SCAN": "under 1e-24"}, "in_HSE06": {"coupling_eV_per_u½Å": 0.0069, "coupling_taken_at": "C_O(+6)", "Sommerfeld_factor_at_300_K": 1.4e-07}}, "agreement_between_methods": {"the_level_lies": {"in the gap's upper half": "HSE06, DD-r²SCAN, HISS and r²SCAN"}, "the_lower_barrier_on_the_curves_is": {"the electron's": "HSE06, DD-r²SCAN, HISS and r²SCAN"}, "the_electron's_capture_is": {"inverted": "HSE06, DD-r²SCAN, HISS and r²SCAN"}, "the_hole's_capture_is": {"inverted": "HSE06, DD-r²SCAN, HISS and r²SCAN"}, "range_of_λ_among_the_hybrids_as_percent_of_its_mean": 6}, "atoms_in_HSE06": {"orbital_that_takes_the_carrier": "By Löwdin's projections at x = 0.43 and one k-point, which can make like atoms differ, it has 20% on La8 (mostly d), 16% on La10 (mostly d), 15% on La11 (mostly d), 11% on La7 (mostly d), 10% on La6 (mostly d) and 8% on La9 (mostly d), and 3% on the half of the atoms that is furthest from the defect.", "bonds_and_near_distances_that_change_most_Å_from_+6_to_+5": ["O4–La14 3.529 → 2.567", "O5–La13 3.361 → 2.585", "O4–La7 2.456 → 3.168", "O5–La6 2.527 → 3.167", "O7–La14 2.723 → 3.029", "La12–O3 2.879 → 2.666"], "columns": "atom | place at x = 0, in Å from the defect's middle | move to x = 1, in Å | moments at x = 0 and 1, in μB | Bader charges likewise", "Bader_electrons_on_no_atom_in_the_whole_cell": [0.0, 0.27], "about_those_places": "The cell is periodic, and some of these atoms lie nearer to each other, or to the defect's middle, by their images in the next cell than by these places."}, "curves_in_HSE06": {"columns": "x | Q in u½Å | the cell's energy in eV above its own minimum, of C_O(+6) | of C_O(+5). Brackets mark a point that the curve leaves out, as one charge's electrons are changing their state there or before it, and a dash one that wasn't obtained.", "points": ["-0.81 | -5.83 | 2.654 | –", "-0.65 | -4.65 | 1.451 | –", "-0.47 | -3.38 | 0.647 | (2.022)", "-0.31 | -2.23 | 0.240 | (1.529)", "0.00 | 0.00 | 0.000 | 0.856", "0.14 | 1.03 | 0.032 | 0.649", "0.29 | 2.05 | 0.110 | 0.481", "0.43 | 3.08 | 0.216 | 0.339", "0.57 | 4.10 | 0.338 | 0.215", "0.71 | 5.13 | 0.475 | 0.111", "0.86 | 6.15 | 0.632 | 0.033", "1.00 | 7.18 | 0.829 | 0.000", "1.31 | 9.39 | 1.586 | 0.283", "1.43 | 10.24 | 2.122 | 0.646", "1.57 | 11.29 | 3.158 | 1.470", "1.70 | 12.20 | 4.547 | 2.680"]}, "host_crystal": {"primitive_cell_Å": ["3.9352 0.0000 0.0000", "-1.9676 3.4080 0.0000", "0.0000 0.0000 6.1270"], "supercell_matrix": [[2, 4, 0], [2, -2, 0], [-1, -2, -2]], "nearest_image_Å": 13.6, "means_over_directions_in_r²SCAN": {"optical_permittivity": 4.45, "static_permittivity": 26.2, "mean_longitudinal_optical_phonon_meV": 64}, "masses_of_one_band_and_valley_in_HSE06": {"electron": {"density_of_states": 1.0, "harmonic_mean": 1.0}, "hole": {"density_of_states": 2.3, "harmonic_mean": 1.9}}}, "notes_on_the_results": {"notes_with_values_in_HSE06_unless_they_name_another_method": ["In C_O(+6), C has left its site.", "This C_O(+5) lies 0.07 eV above the lowest that was found at that charge, and so is metastable. The level between the two charges' lowest states is at 3.38 eV from the valence band's edge.", "In C_O(+5), C has left its site.", "C_O(+5) is never the lowest charge (a negative U), by at least 0.96 eV: +6 and +4 are equal at 2.43 eV from the valence band's edge.", "In HSE06, DD-r²SCAN, HISS and r²SCAN the charge correction of C_O(+6) is large or fits poorly, so the level is less sure.", "In HSE06, DD-r²SCAN, HISS and r²SCAN the charge correction of C_O(+5) is large or fits poorly, so the level is less sure.", "In HSE06, DD-r²SCAN and HISS the bound on the hole's barrier holds only on this straight line. Two parabolas with the mean relaxation energy would cross at under half that height, so a bent path may be far lower.", "In HSE06, DD-r²SCAN, HISS and r²SCAN an atom moves by over 0.6 Å, so one straight vibration describes the change only roughly."]}, "run_times": ["HSE06 relaxation and search for lower electronic states in our DFT code, 4 runs (120 atoms): 22 to 30 s each on one H100.", "HSE06 in our DFT code: both charges' relaxations, the points of both curves, and the searches for lower electronic states (120 atoms): 180 s on one H100.", "HSE06 relaxation of the perfect supercell, and band edges in the primitive cell, in our DFT code (120 atoms): 19 s on one H200.", "HSE06 electron–phonon couplings with the band edges in our DFT code (120 atoms): 181 s on one H100.", "DD-r²SCAN in our DFT code: both charges' relaxations, the points of both curves, and the searches for lower electronic states (120 atoms): 210 s on one H100.", "DD-r²SCAN relaxation of the perfect supercell, and band edges in the primitive cell, in our DFT code (120 atoms): 19 s on one H200.", "HISS in our DFT code: both charges' relaxations, the points of both curves, and the searches for lower electronic states (120 atoms): 221 s on one H100.", "HISS relaxation of the perfect supercell, and band edges in the primitive cell, in our DFT code (120 atoms): 31 s on one H200.", "r²SCAN in our DFT code: both charges' relaxations, the points of both curves, and the searches for lower electronic states (120 atoms): 1,039 s on 32 vCPUs (AMD EPYC 9755).", "r²SCAN relaxation of the perfect supercell, and band edges in the primitive cell, in our DFT code (120 atoms): 18 s on 32 vCPUs (AMD EPYC)."]}